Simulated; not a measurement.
{"material": "amorphous Ge₂₂Si₉Sb₅Te₆₄", "family": "selector and phase-change alloys", "design": {"base": "Te", "second": "Si", "second_percent": 9, "third": "Sb", "third_percent": 5, "fourth": "Ge", "fourth_percent": 22}, "nominal_atomic_percent": {"Ge": 22.0, "Sb": 5.0, "Si": 9.0, "Te": 64.0}, "method": "A learned potential (a NEP) cooled 6 melts of about 100 atoms (starting temperature 1200 K) at 0.7 K/ps, under 0.3 GPa, and another, PET-MAD, annealed them. r²SCAN+rVV10 then relaxed each glass's atoms and volume at 0 K. The melts were cooled under a load, which was chosen to bring six trial glasses near their measured densities. So fast a quench leaves more disorder than a real glass has, and the composition may really crystallise or unmix. The cells were relaxed in r²SCAN+rVV10 at one k-point, without spin, first by VASP and then more tightly by our DFT code, which moved a cell's atoms by up to 0.88 Å. The density, the neighbours, the spectrum and HSE06's levels are our DFT code's, of the cells as it left them. The moduli, the formation energy and any dielectric constant are VASP's, of the cells as VASP had left them. A cell counts as relaxed if no force is over 0.15 eV/Å. A learned potential proposes how the ions follow a strain or a field, and directions in which it slides are pinned. That can leave one cell's modulus a fifth too high. The moduli are Voigt's averages, an upper bound. Neighbours are counted within 0.4 Å of the sum of their covalent radii but not across four-membered rings, and their means are over the atoms. The mean bond length averages each kind of bond's median. The formation energy is from the elements' crystals and molecules, whose runs had their own cutoff and k-meshes, with no correction. The electrons' responses are plain r²SCAN's. The spectrum is our DFT code's, of independent electrons on a 2×2×2 mesh, with the empty bands raised by HSE06's shift. Tauc's line is fitted where α is 100,000 to 400,000 per cm. The index is at 1550 nm, from that spectrum alone. The index leaves out the defects' absorption, below the Tauc gap or under 0.25 eV in r²SCAN. From that cut up to the foot of the range of Tauc's fit, or to 0.2 eV above the cut if that is higher, ε₂ is capped by a curve of Tauc's form, (1 − cut/E)², which is scaled to meet the spectrum there, so that ε₂ falls to zero with no step. That shape is a choice. The index's standard error holds the cut and the cap still. A nearly gapless cell's index can be a fifth from the others'. The gap between a cell's HSE06 levels is left out where its gap at Γ in r²SCAN+rVV10 is under 0.25 eV, as such a cell may have a lower state with spin. In plain r²SCAN the mean gap of the cells whose HSE06 gaps are given is 0.52 eV at Γ, but 0.38 eV on the spectrum's mesh, so a gap at Γ can overstate a cell's band gap.", "check_against_measurements": {"summary": "Against measurements on chalcogenide films and glasses, this method's mean error, and its root-mean-square error in a change, were: density 3% low and 4% (32 cases, and 1 with no value); Young's modulus 14% low and 20% (32 cases); index 7% high and 11% (18 cases); dielectric constant κ 4% high and 24% (8 cases, and 2 with no value); Tauc gap 22% low and 29% (27 cases). Over amorphous materials of all sorts, they were 1% high and 2% for 50 bond lengths, and 1% high and 13% for 53 coordination numbers. Between like materials the Tauc gap did no better than predicting no change. There were too few cases to judge dielectric constant κ. No formation energy or thermal conductivity was compared. The check didn't have the cap on the spectrum, or our DFT code's relaxation, spectra and levels, so the errors with those are untested.", "properties": {"density": {"bar": "met", "least_change_taken_as_resolved": "10%"}, "Young's modulus": {"bar": "missed, with an error in a change of 20%, against a bar of 13% and 44% for predicting no change", "least_change_taken_as_resolved": "22%"}, "refractive index": {"bar": "missed, with an error in a change of 11%, against a bar of 3.5% and 22% for predicting no change", "least_change_taken_as_resolved": "13%"}, "mean bond length": {"bar": "missed, with an error in a change of 2.7% among films, against a bar of 2% and 22% for predicting no change", "least_change_taken_as_resolved": "4%"}, "mean coordination number": {"bar": "missed, with an error in a change of 13% (15% among films), against a bar of 10% and 69% for predicting no change", "least_change_taken_as_resolved": "17%"}}, "failed": {"Tauc gap, between like materials": "an error in a change of 29%, against a bar of 9% and 24% for predicting no change"}}, "density_g_per_cm3": {"mean": 5.155, "standard_error": 0.02, "cells": 6}, "youngs_modulus_gpa": null, "refractive_index": {"mean": 4.053, "standard_error": 0.059, "cells": 6}, "static_dielectric_constant": {"mean": 28.176, "standard_error": 0.384, "cells": 3}, "tauc_gap_ev": {"mean": 0.65, "standard_error": 0.036, "cells": 6}, "mean_coordination": {"mean": 2.7, "standard_error": 0.026, "cells": 6}, "mean_bond_length_angstrom": {"mean": 2.668, "standard_error": 0.012, "cells": 6}, "formation_energy_ev_per_atom": {"mean": 0.044, "standard_error": 0.001, "cells": 6}, "reuss_lower_bound_on_youngs_modulus_gpa": null, "neighbours": {"Ge": {"Ge": {"number": 0.197, "median_distance_angstrom": 2.509}, "Sb": {"number": 0.03, "median_distance_angstrom": 2.763}, "Si": {"number": 0.023, "median_distance_angstrom": 2.438}, "Te": {"number": 3.22, "median_distance_angstrom": 2.674}}, "Sb": {"Ge": {"number": 0.133, "median_distance_angstrom": 2.763}, "Te": {"number": 3.067, "median_distance_angstrom": 2.871}}, "Si": {"Ge": {"number": 0.056, "median_distance_angstrom": 2.438}, "Si": {"number": 0.333, "median_distance_angstrom": 2.341}, "Te": {"number": 3.611, "median_distance_angstrom": 2.525}}, "Te": {"Ge": {"number": 1.107, "median_distance_angstrom": 2.674}, "Sb": {"number": 0.24, "median_distance_angstrom": 2.871}, "Si": {"number": 0.508, "median_distance_angstrom": 2.525}, "Te": {"number": 0.359, "median_distance_angstrom": 2.835}}}, "spectrum": {"note": "Near and below the gap it includes the defect states that so fast a quench leaves. There one cell's transition can dominate, and so coarse a mesh can exaggerate it.", "photon_energy_ev": [0.2, 0.7, 1.2, 1.7, 2.2, 2.7, 3.2, 3.7], "epsilon_2": [0.0, 1.777, 6.05, 9.754, 12.119, 12.88, 12.63, 12.136]}, "each_cells_hse06_gap_between_levels_at_gamma_ev": [null, 0.745, 0.719, 0.851, 0.815, 0.803], "hse06_shift_of_the_spectrum_ev": 0.309, "each_cells_refractive_index": [4.144, 4.041, 4.234, 4.124, 3.911, 3.852], "notes_on_the_results": {"why_null": "Values of youngs_modulus_gpa and reuss_lower_bound_on_youngs_modulus_gpa that aren't known to be sound are left out.", "remarks": ["Cell 1 gave no response to a field. As VASP had left it, its ε∞ was very uneven or far too large, as a level in the gap can make it, and is left out.", "HSE06's highest filled and lowest empty levels at Γ may be a defect's.", "HSE06's shift is how much further apart it puts the six levels on each side of the gap, on average, than r²SCAN does.", "Tauc's line is fitted to the cells' mean r²SCAN spectrum of independent electrons, raised by HSE06's shift, where α is 100,000 to 400,000 cm⁻¹.", "The cells that have a spectrum have a mean density of 5.155 g/cm³.", "These cells' mean spectrum absorbs at the index's wavelength (α is about 20,000 cm⁻¹, before any cap), so that figure is the real part.", "The index depends on the place and the shape of its cut. With a linear ramp from 0.2 eV below the cut to 0.2 eV above it, in place of the cap, it would be 4.088."]}, "run_times": ["melt and quench on a learned NEP in LAMMPS, and an anneal on PET-MAD-S 1.6, 6 runs (98 to 102 atoms): 970 to 1,013 s each on 4 vCPUs (AMD EPYC).", "r²SCAN+rVV10 relaxation in our DFT code, 6 runs (98 to 102 atoms): 72 to 156 s each on 8 vCPUs (AMD EPYC).", "r²SCAN optical spectrum and HSE06 levels in our DFT code, 6 runs (98 to 102 atoms): 122 to 204 s each on 16 vCPUs (AMD EPYC, Intel Xeon)."]}